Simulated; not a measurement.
{"formula": "LiBaPO4", "space_group": "P31c", "property": "phonon spectrum", "method": {"name": "harmonic phonons by finite displacements in r²SCAN", "program": "The DFT code for the forces and phonopy 4.13 for the interpolation, with our own scripts for the force constants and sums", "known_error": "In our tests of r²SCAN on insulators without moments, the highest optical frequency at Γ, without any longitudinal shift, was typically 1.3% from the measured one (91 crystals) and the entropy at 298 K 1.2% (62), with nine in ten within about 6 and 4%, but one soft polar mode was 30% too low."}, "notes": ["The force constants are from frozen waves at 4 distinct wavevectors, on a superlattice that is at least 10 Å across.", "The LO–TO splitting is from Born charges and ε∞ found by perturbation theory with r²SCAN.", "The optical frequencies at Γ are without the shift of the longitudinal modes.", "The sums over the modes are given whether or not the crystal survives to each temperature, and leave out anharmonicity and thermal expansion.", "An instability between the calculated wavevectors could be missed, as could a weak one to a uniform strain.", "The Debye temperature is that of a Debye spectrum with the same mean frequency, and can lie far from the usual one, which rests on the sound waves.", "The dispersion's lines are in the reciprocal axes of the conventional cell, and run from Γ up to the wave that doubles the primitive cell. A point with * is interpolated, which is least sure for the lowest branches, and can make a real mode imaginary. At ζ = 0 the longitudinal modes have their shift for that direction.", "The remaining notes are on the crystal's structure and ground state.", "The gap in r²SCAN is typically 20 to 30% too narrow, by our tests."], "values": {"has_imaginary_modes": false, "highest_frequency_cm-1": 1112, "optical_frequencies_at_gamma_cm-1": [48, 48, 91, 91, 105, 105, 132, 132, 136, 142, 174, 174, 225, 266, 272, 391, 391, 413, 413, 431, 440, 477, 477, 480, 480, 567, 580, 580, 582, 582, 599, 955, 957, 1013, 1029, 1029, 1030, 1030, 1086], "highest_longitudinal_frequency_at_gamma_cm-1": 1112, "frequencies_at_zone_boundary_cm-1": {"A": [52, 52, 52, 52, 102, 102, 102, 102, 106, 106, 145, 145, 145, 145, 206, 206, 268, 268, 403, 403, 403, 403, 464, 464, 479, 479, 479, 479, 581, 581, 581, 581, 590, 590, 956, 956, 1030, 1030, 1030, 1030, 1087, 1087], "M": [65, 74, 81, 84, 88, 101, 108, 112, 136, 138, 144, 158, 172, 179, 185, 205, 209, 219, 388, 396, 404, 420, 434, 440, 468, 475, 486, 490, 571, 580, 584, 591, 600, 611, 958, 959, 1015, 1024, 1042, 1052, 1075, 1103], "L": [69, 69, 80, 80, 93, 93, 104, 104, 131, 131, 150, 150, 177, 177, 190, 190, 225, 225, 390, 390, 412, 412, 439, 439, 470, 470, 492, 492, 574, 574, 590, 590, 603, 603, 958, 958, 1018, 1018, 1047, 1047, 1089, 1089]}, "dispersion_cm-1": {"(ζ, 0, 0)": {"ζ = 0": [0, 0, 0, 48, 50, 91, 92, 105, 105, 132, 136, 142, 173, 174, 187, 225, 266, 272, 391, 392, 413, 419, 431, 441, 477, 478, 480, 508, 567, 579, 582, 582, 599, 605, 955, 957, 1013, 1029, 1030, 1031, 1086, 1112], "ζ = 1/4*": [41, 55, 67, 74, 86, 93, 101, 114, 124, 136, 143, 148, 165, 175, 191, 202, 240, 243, 393, 397, 409, 416, 435, 438, 473, 475, 485, 497, 570, 576, 581, 587, 601, 612, 956, 957, 1013, 1030, 1036, 1040, 1079, 1108], "ζ = 1/2": [65, 74, 81, 84, 88, 101, 108, 112, 136, 138, 144, 158, 172, 179, 185, 205, 209, 219, 388, 396, 404, 420, 434, 440, 468, 475, 486, 490, 571, 580, 584, 591, 600, 611, 958, 959, 1015, 1024, 1042, 1052, 1075, 1103]}, "(ζ, ζ, 0)": {"ζ = 0": [0, 0, 0, 48, 50, 91, 92, 105, 105, 132, 136, 142, 173, 174, 187, 225, 266, 272, 391, 392, 413, 419, 431, 441, 477, 478, 480, 508, 567, 579, 582, 582, 599, 605, 955, 957, 1013, 1029, 1030, 1031, 1086, 1112], "ζ = 1/3*": [73, 74, 79, 79, 86, 86, 111, 128, 128, 154, 154, 157, 173, 183, 183, 201, 201, 202, 383, 402, 409, 409, 444, 444, 464, 478, 487, 487, 571, 571, 586, 586, 605, 615, 959, 959, 1017, 1017, 1052, 1072, 1072, 1082], "ζ = 1/2": [65, 74, 81, 84, 88, 101, 108, 112, 136, 138, 144, 158, 172, 179, 185, 205, 209, 219, 388, 396, 404, 420, 434, 440, 468, 475, 486, 490, 571, 580, 584, 591, 600, 611, 958, 959, 1015, 1024, 1042, 1052, 1075, 1103]}, "(0, 0, ζ)": {"ζ = 0": [0, 0, 0, 48, 48, 91, 91, 105, 105, 132, 132, 142, 174, 174, 195, 225, 266, 273, 391, 391, 413, 413, 431, 477, 477, 480, 480, 494, 578, 579, 579, 582, 582, 599, 956, 957, 1029, 1029, 1031, 1031, 1086, 1089], "ζ = 1/4*": [28, 28, 58, 64, 64, 83, 83, 112, 112, 133, 133, 134, 165, 165, 198, 219, 266, 271, 395, 395, 410, 410, 441, 478, 478, 480, 480, 485, 580, 580, 582, 582, 582, 597, 956, 957, 1029, 1029, 1030, 1030, 1086, 1088], "ζ = 1/2": [52, 52, 52, 52, 102, 102, 102, 102, 106, 106, 145, 145, 145, 145, 206, 206, 268, 268, 403, 403, 403, 403, 464, 464, 479, 479, 479, 479, 581, 581, 581, 581, 590, 590, 956, 956, 1030, 1030, 1030, 1030, 1087, 1087]}}, "density_of_states": {"bin_width_cm-1": 100, "percent_of_modes": [15, 23, 6, 5, 19, 10, 5, 0, 0, 5, 14, 1]}, "mean_frequency_cm-1": 443, "mean_frequency_by_element_cm-1": {"Li": 459, "Ba": 96, "P": 640, "O": 476}, "debye_temperature_of_the_mean_frequency_K": 849, "widest_gap_cm-1": 340, "branch_groups": [{"branches": 18, "range_cm-1": [0, 273], "kinetic_energy_percent": {"O": 54, "Ba": 33, "P": 11}}, {"branches": 4, "range_cm-1": [383, 420], "kinetic_energy_percent": {"O": 71, "Li": 28}}, {"branches": 6, "range_cm-1": [431, 508], "kinetic_energy_percent": {"Li": 62, "O": 35}}, {"branches": 6, "range_cm-1": [565, 615], "kinetic_energy_percent": {"O": 65, "P": 21, "Li": 14}}, {"branches": 2, "range_cm-1": [955, 960], "kinetic_energy_percent": {"O": 98}}, {"branches": 6, "range_cm-1": [1013, 1112], "kinetic_energy_percent": {"O": 58, "P": 42}}], "zero_point_energy_meV_per_atom": 82.3, "vibrational_free_energy_meV_per_atom": {"50 K": 82, "100 K": 80, "200 K": 69, "298 K": 52, "600 K": -34, "1000 K": -200}, "vibrational_entropy_J_per_K_mol_atoms": {"50 K": 2.1, "100 K": 6.3, "200 K": 13.9, "298 K": 20.0, "600 K": 33.8, "1000 K": 45.5}, "isochoric_heat_capacity_J_per_K_mol_atoms": {"50 K": 4.1, "100 K": 8.3, "200 K": 13.7, "298 K": 17.1, "600 K": 22.0, "1000 K": 23.7}, "isochoric_specific_heat_at_298_K_J_per_g_K": 0.501, "mean_on_site_force_constant_N_per_m": {"Li": 90, "Ba": 91, "P": 1021, "O": 320}, "rms_displacement_along_one_axis_at_298_K_Å": {"Li": 0.107, "Ba": 0.095, "P": 0.079, "O": 0.121}, "rms_displacement_along_one_axis_at_0_K_Å": {"Li": 0.077, "Ba": 0.038, "P": 0.042, "O": 0.065}, "rms_displacement_by_axis_at_298_K_Å": {"Li": {"c": 0.104, "perpendicular to c": 0.108}, "Ba": {"c": 0.085, "perpendicular to c": 0.099}, "P": {"c": 0.076, "perpendicular to c": 0.081}, "O": {"c": 0.128, "perpendicular to c": 0.118}}}, "structure": {"cell": {"a": 5.116, "c": 8.692}, "sites": [["Li", "2b", "1/3", "2/3", 0], ["Ba", "2a", 0, 0, 0.1923], ["P", "2b", "1/3", "2/3", 0.3956], ["O", "2b", "1/3", "2/3", 0.2175], ["O", "6c", 0.0519, 0.3757, 0.4505]], "relaxed_in": "r²SCAN", "starting_structure": "a calculated one from the Open Quantum Materials Database"}, "ground_state": {"method": "r²SCAN", "program": "dft", "energy_above_hull_meV_per_atom": 7, "magnetic_order": "none"}, "notes_on_the_results": {"notes": ["The zone's boundary is listed only where a wave doubles the cell. The softest mode there has 64% of its kinetic energy on Ba and 25% on O, and moves the atoms mostly perpendicular to c.", "The remaining notes are on the crystal's structure and ground state.", "The crystal's relaxation began in space group Cc with 14 atoms in the primitive cell, and ended within 0.03 Å of the higher symmetry of space group P31c."]}, "run_times": {"this_property": ["r²SCAN single point, 15 runs (14 atoms, 96 k-points): 13 to 22 s each on 4 vCPUs (AMD EPYC), summing to 4.8 min.", "r²SCAN single point, 49 runs (28 atoms, 48 k-points): 10 to 14 s each on 16 vCPUs (AMD EPYC), summing to 9.6 min.", "r²SCAN DFPT permittivity and Born charges with their ground state (14 atoms, 48 k-points, further k-points of its own for the field's response): 15 s on 16 vCPUs (AMD EPYC).", "phonopy, phonon spectrum and thermal properties from given force constants (14 atoms): 5 s on 4 vCPUs (AMD EPYC).", "phonopy, phonon density of states from given force constants (14 atoms): 4 s on 4 vCPUs (AMD EPYC).", "phonopy, phonon dispersion from given force constants (14 atoms): 2 s on 4 vCPUs (AMD EPYC).", "Together these used 2.9 vCPU-hours."]}}